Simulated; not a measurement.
{"formula": "AgIn2PSe2", "space_group": "I-4m2", "property": "doping limits", "method": {"name": "r²SCAN+rVV10 supercells of the charged native defects, at one k-point, corrected for their size, and set against HSE06's band edges", "program": "VASP 6.6.1, with our DFT code for the band edges and the permittivity, and pydefect 0.10.1 for the correction", "known_error": "Where two crystals' limits differed by 0.75 eV or more, the one with the lower value had reached the higher measured carrier density in 26 of 26 p-type pairs, mostly against three oxides, and 36 of 47 n-type ones, and in wide gaps the limits can be too hopeful by 0.7 eV or more."}, "notes": ["The limits are from vacancies of Ag, In, P and Se; interstitial Ag, In, P and Se; the antisites Se on P, Se on Ag, Se on In, P on Ag, P on In, Ag on Se, Ag on P, In on Se, In on Ag, P on Se, Ag on In and In on P. Net charges are in brackets, with any spin. With its electrons paired, each is taken at its usual charges, or, if it has none, at growing charges of both signs, up to one that is too great for it, and beyond 4 only as far as its ions' full charges lead. Unpaired electrons are tried where one of those states has a level for them. A listed state needn't be the defect's stable one anywhere in the gap, and at a high charge may include carriers that the host traps beside it. The supercell has 54 atoms, and its images lie 12.5 Å apart. There, at one mean-value k-point, away from Γ, VASP relaxed 111 defect structures with PBEsol, and then, with r²SCAN+rVV10, each defect's best at each charge that it held. A relaxation stops, often at its first step in the second functional, once it is predicted to gain under 4 meV more in the first or 8 meV in the second, and that gain is counted. One that runs out of steps may have up to 50 meV left. The size correction (after Kumagai and Oba) uses a static permittivity of 10.1 to 11.3 by axis, from our DFT code's perturbation theory with r²SCAN. That functional gives this crystal a direct gap of only 0.37 eV, so the permittivity is a rough one, from a coarse k-mesh that avoids the points of high symmetry.", "A limit is the Fermi level at which the first of these native defects costs nothing, and says nothing of whether a dopant dissolves or is shallow.", "The remaining notes are on the crystal's structure and ground state.", "r²SCAN+rVV10 puts Cu's and Ag's filled d levels too high, so such a compound's gap is typically 0.6 to 1.1 eV too narrow, and can close."], "structure": {"cell": {"a": 4.18, "c": 18.456}, "sites": [["Ag", "2a", 0, 0, 0], ["In", "4e", 0, 0, 0.3289], ["P", "2c", 0, 0.5, 0.25], ["Se", "4f", 0, 0.5, 0.5865]], "relaxed_in": "r²SCAN+rVV10", "starting_structure": "a calculated one, made by putting other elements into a structure from the Materials Project or the Crystallography Open Database and relaxing it with the learned potential PET-OMat"}, "values": {"host_band_gap_eV": 0.86, "p_type_limit_above_valence_band_eV": 0.44, "n_type_limit_below_conduction_band_eV": -0.16, "growth_for_these_limits": "the only one that competing phases leave"}, "ground_state": {"method": "r²SCAN+rVV10", "program": "our DFT code", "energy_above_hull_meV_per_atom": 16, "magnetic_order": "none"}, "notes_on_the_results": {"notes": ["Aligned by the mean electrostatic potential, HSE06's valence-band top lies 0.34 eV below r²SCAN+rVV10's, and its conduction-band bottom 0.20 eV above r²SCAN+rVV10's, whose gap is 0.31 eV with the supercell's settings. The chemical potentials are bounded by the crystal's competing phases, calculated in our DFT code with r²SCAN+rVV10 at 0 K. Any lower form of its own formula is ignored. These energies put the crystal 16 meV per atom above its competing phases of other formulas, which is within the functional's error, so it is taken as level with them, which narrows the chemical potentials' range or fixes them.", "p-type limit: 0.44 eV, counted from the valence-band top into the gap. With the Fermi level there, Se on P (+) costs nothing. This is with chemical potentials, counted from the elements at 0 K, of 0.00 eV for Ag, −0.64 eV for In, −0.06 eV for P and −0.70 eV for Se, in equilibrium with elemental Ag, solid AgP₂ from the Materials Project, solid InP from the Materials Project and solid AgIn₅Se₈ (structure by analogy). The limit depends on how stable solid AgIn₅Se₈ really is, for which only a predicted structure was used.", "In that growth, with the Fermi level at the valence-band top, the formation energies, in the order in which the donors would pin it, are −0.44 eV for Se on P (+), −0.76 eV for In on Ag (2+), 0.19 eV for In on Ag (+, spin 1/2), 0.29 eV for interstitial Ag (+), 1.49 eV for interstitial In (3+), 1.11 eV for interstitial In (2+, spin 1/2), 1.37 eV for P on In (2+), 2.25 eV for In on Se (3+), 1.58 eV for P on Ag (2+), 2.50 eV for interstitial P (3+), 1.70 eV for the Se vacancy (2+), 1.77 eV for Ag on P (2+), 1.84 eV for interstitial P (2+, spin 1/2), 1.85 eV for In on Se (2+, spin 1/2), 1.36 eV for Ag on Se (+), 1.36 eV for interstitial In (+), 1.58 eV for P on In (+, spin 1/2), 1.66 eV for P on Ag (+, spin 1/2), 1.68 eV for interstitial P (+), 1.77 eV for In on Se (+), 1.80 eV for the P vacancy (+), 1.86 eV for Se on Ag (+), 1.94 eV for the Se vacancy (+, spin 1/2), 2.54 eV for Ag on P (+, spin 1/2) and 2.68 eV for Se on In (+). Where a defect costs more at a greater charge, by these energies it never takes that charge with the Fermi level in the gap. Se on P (+) has 4 In at 2.71 Å, where P had 4 In at 2.55 Å.", "n-type limit: −0.16 eV, counted from the conduction-band bottom into the gap, and so inside the band. Only with the Fermi level there would the Ag vacancy (−) cost nothing. By HSE06's edges that is too near the edge to tell whether n-type doping is hindered. This is in the same growth.", "In that growth, with the Fermi level at the conduction-band bottom, the formation energies, in the order in which the acceptors would pin it, are 0.16 eV for the Ag vacancy (−), 0.59 eV for P on Se (−), 1.20 eV for Ag on In (2−), 2.54 eV for the In vacancy (3−), 1.93 eV for the Se vacancy (2−), 3.40 eV for the P vacancy (3−), 1.21 eV for Ag on In (−, spin 1/2), 5.11 eV for the P vacancy (4−, spin 1/2), 2.73 eV for the In vacancy (2−, spin 1/2), 2.79 eV for the P vacancy (2−, spin 1/2), 5.83 eV for Ag on P (4−), 4.59 eV for Ag on Se (3−), 4.60 eV for Ag on P (3−, spin 1/2), 1.58 eV for the Se vacancy (−, spin 1/2), 3.37 eV for Ag on P (2−), 3.38 eV for Ag on Se (2−, spin 1/2), 5.11 eV for In on Se (3−), 3.59 eV for In on P (2−), 2.08 eV for Ag on Se (−), 4.27 eV for In on Se (2−, spin 1/2), 4.84 eV for interstitial Se (2−), 2.42 eV for interstitial P (−), 2.46 eV for the P vacancy (−), 2.54 eV for In on Se (−), 3.00 eV for Ag on P (−, spin 1/2), 3.16 eV for In on P (−, spin 1/2) and 4.40 eV for interstitial Se (−, spin 1/2). Where a defect costs more at a greater charge, by these energies it never takes that charge with the Fermi level in the gap. Around the Ag vacancy (−), its 4 nearest Se (at first 2.63 Å away) move about 0.25 Å inwards.", "The P vacancy (3+), the P vacancy (2+), Se on Ag (3+), Se on Ag (2+), Se on In (3+), Se on In (2+), P on Ag (4+), P on Ag (3+), Ag on Se (3+), Ag on Se (2+), Ag on P (4+), Ag on P (3+), In on Se (5+) and In on Se (4+) are left out, since each doesn't hold that charge here, and takes electrons from the valence band or from distant atoms. Interstitial P (3−) and interstitial P (2−) are left out, since each doesn't hold that charge here, and gives electrons to the conduction band or to distant atoms. Whether a defect holds a charge was tested only in PBEsol or r²SCAN, so a state that is left out might be held with the Fermi level between r²SCAN's band edge and HSE06's. The n-type limit lies beyond r²SCAN's own band edge, so such a state could pin the Fermi level sooner. A hole or an electron in a wide orbital that is made of a band's own states is taken to move with that band's edge from r²SCAN to HSE06. The formation energies above include that change, which is 0.20 eV for the P vacancy (4−, spin 1/2), 0.34 eV for the In vacancy (2−, spin 1/2), 0.41 eV for Ag on Se (3−), 0.20 eV for Ag on Se (2−, spin 1/2) and 0.20 eV for In on Se (2−, spin 1/2)."]}, "run_times": {"this_property": ["Our DFT code, r²SCAN single point, 2 runs (6 atoms): 8 s (64 k-points) and 12 s (243 k-points) on 4 vCPUs (AMD EPYC).", "Our DFT code, r²SCAN single point with band energies, 4 runs (6 atoms): from 8 s (147 k-points, bands at 4 k-points) to 20 s (144 k-points, bands at 92 k-points) on 4 vCPUs (AMD EPYC), summing to 49 s.", "Our DFT code, HSE06 single point, 2 runs (6 atoms, 147 k-points): 35 to 42 s each on 16 vCPUs (AMD EPYC).", "Our DFT code, r²SCAN DFPT permittivity and Born charges with their ground state (6 atoms, 64 k-points): 3.1 min on 4 vCPUs (AMD EPYC).", "Our DFT code, r²SCAN DFPT Γ-point phonons with their ground state (6 atoms, 64 k-points): 12 min on 4 vCPUs (AMD EPYC).", "pydefect, finite-size charge corrections, 164 runs: 2 to 4 s each on 4 vCPUs, summing to 6.1 min.", "Its runs, timed or not, include those on the perfect crystal, and any on an element, but not those behind its hull of competing phases."]}}